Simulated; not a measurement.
{"formula": "Ba3Cu17AgP6", "space_group": "C2/m", "property": "plasma frequency and Fermi velocity", "method": {"name": "r²SCAN", "program": "The DFT code and BoltzTraP2 26.3.1", "known_error": "In our tests on 28 metals, its plasma frequencies missed the measured ones by 13% in the median and were mostly too high, most of all in the magnets Fe and FeSn, at 1.7 and 2.6 times the measured."}, "notes": ["BoltzTraP2 interpolated the bands from 16779 irreducible k-points. The sums over the Fermi surface are at 300 K, without spin–orbit coupling. The plasma frequency is Drude's, unscreened. All electrons are taken to have one mean free path λ, which isn't calculated. Correlations that make electrons heavier are left out."], "values": {"plasma_frequency_eV": 3.68, "rms_fermi_velocity_1e5_m_per_s": 6.1, "resistivity_times_mean_free_path_1e-16_ohm_m2": 24.0, "lowest_plasma_frequency_eV": 3.12, "highest_plasma_frequency_eV": 4.05, "resistivity_times_mean_free_path_along_best_axis_1e-16_ohm_m2": 20.1, "resistivity_times_mean_free_path_along_worst_axis_1e-16_ohm_m2": 32.1}, "structure": {"cell": {"a": 17.465, "b": 5.783, "c": 10.473, "beta": 123.75}, "sites": [["Ba", "2a", 0, 0, 0], ["Ba", "4i", 0.3373, 0, 0.0128], ["Cu", "2c", 0, 0, 0.5], ["Cu", "4i", 0.1749, 0, 0.4975], ["Cu", "4i", 0.33, 0, 0.4996], ["Cu", "8j", 0.0346, 0.2324, 0.3312], ["Cu", "8j", 0.1482, 0.2302, 0.6694], ["Cu", "8j", 0.1919, 0.2529, 0.3228], ["Ag", "2d", 0, 0.5, 0.5], ["P", "4i", 0.0938, 0, 0.7813], ["P", "4i", 0.237, 0, 0.2089], ["P", "4i", 0.4308, 0, 0.79]], "relaxed_in": "r²SCAN", "starting_structure": "a calculated one from the Materials Project"}, "ground_state": {"method": "r²SCAN", "program": "dft", "energy_above_hull_meV_per_atom": 2, "magnetic_order": "none"}, "notes_on_the_results": {"notes": ["The plasma frequency is 4.05 eV along b, 3.81 at 4° from a and 3.12 at 4° from the normal to the ab plane, with a root mean square of 3.68. On their own k-mesh, these sums have 0.23 states per eV and atom at the Fermi level.", "The resistivity times λ is 20.1 × 10⁻¹⁶ Ω m² along b, 22.7 at 4° from a and 32.1 at 4° from the normal to the ab plane, with a harmonic mean of 24.0."]}, "run_times": {"this_property": ["r²SCAN single point with band energies, 76 runs (27 atoms, 120 k-points): from 45 s (bands at 57 k-points) to 5.2 min (bands at 412 k-points) on 16 vCPUs, summing to 3.0 h.", "BoltzTraP2, band interpolation and Boltzmann transport, 5 runs (27 atoms, 8 bands): from 3 s (57 irreducible k-points) to 47 s (2,886 irreducible k-points) on 4 vCPUs (AMD EPYC), summing to 70 s.", "BoltzTraP2, band interpolation and Boltzmann transport, 2 runs (27 atoms, 8 bands): 2.5 min (7,676 irreducible k-points) and 11 min (16,779 irreducible k-points) on 32 vCPUs (AMD EPYC).", "Together these used 55 vCPU-hours."]}}